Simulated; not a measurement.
{"formula": "Mg6AuZn2", "space_group": "P-3m1", "property": "plasma frequency and Fermi velocity", "method": {"name": "r²SCAN", "program": "The DFT code and BoltzTraP2 26.3.1", "known_error": "In our tests on 28 metals, its plasma frequencies missed the measured ones by 13% in the median and were mostly too high, most of all in the magnets Fe and FeSn, at 1.7 and 2.6 times the measured."}, "notes": ["BoltzTraP2 interpolated the bands from 2684 irreducible k-points. The sums over the Fermi surface are at 300 K, without spin–orbit coupling. The plasma frequency is Drude's, unscreened. All electrons are taken to have one mean free path λ, which isn't calculated. Correlations that make electrons heavier are left out."], "values": {"plasma_frequency_eV": 6.55, "rms_fermi_velocity_1e5_m_per_s": 10.2, "resistivity_times_mean_free_path_1e-16_ohm_m2": 12.3, "lowest_plasma_frequency_eV": 5.92, "highest_plasma_frequency_eV": 6.85, "resistivity_times_mean_free_path_along_best_axis_1e-16_ohm_m2": 11.4, "resistivity_times_mean_free_path_along_worst_axis_1e-16_ohm_m2": 14.5}, "structure": {"cell": {"a": 4.742, "c": 8.756}, "sites": [["Mg", "2c", 0, 0, 0.3086], ["Mg", "2d", "1/3", "2/3", 0.0917], ["Mg", "2d", "1/3", "2/3", 0.4423], ["Au", "1a", 0, 0, 0], ["Zn", "2d", "1/3", "2/3", 0.7582]], "relaxed_in": "r²SCAN", "starting_structure": "a calculated one from the Alexandria database"}, "ground_state": {"method": "r²SCAN", "program": "dft", "energy_above_hull_meV_per_atom": 92, "magnetic_order": "none"}, "notes_on_the_results": {"notes": ["The plasma frequency is 6.85 eV in the ab plane and 5.92 along c, with a root mean square of 6.55. On their own k-mesh, these sums have 0.30 states per eV and atom at the Fermi level.", "The resistivity times λ is 11.4 × 10⁻¹⁶ Ω m² in the ab plane and 14.5 along c, with a harmonic mean of 12.3."]}, "run_times": {"this_property": ["r²SCAN single point with band energies (9 atoms, 375 k-points, bands at 69 k-points): 23 s on 4 vCPUs (Intel Xeon).", "r²SCAN single point with band energies, 9 runs (9 atoms, 375 k-points): from 5 s (bands at 161 k-points) to 20 s (bands at 1,342 k-points) on 16 vCPUs (AMD EPYC), summing to 1.8 min.", "BoltzTraP2, band interpolation and Boltzmann transport, 5 runs (9 atoms, 8 bands): from 15 s (161 irreducible k-points) to 89 s (2,684 irreducible k-points) on 4 vCPUs (AMD EPYC), summing to 3.0 min.", "Together these used 42 vCPU-minutes."]}}